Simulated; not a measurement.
{"formula": "Ti3PdPt2Zn2Al", "space_group": "Amm2", "property": "relaxed structure and formation energy", "method": {"name": "r²SCAN", "program": "dft", "known_error": "On alloys and other crystals with few anions or none in our tests, it missed measured formation enthalpies by 0.05 eV per atom and volumes by 1.5% on average. Its competing phases and elements may have used any of our builds. Put on one zero, their energies agreed within 0.13 meV per atom in nine of ten, but about one magnetic run in fifty ended in another state."}, "notes": ["A learned potential took the relaxation's first steps, and DFT finished it. No distortion of lower symmetry was looked for, except any that an order of spins or orbitals brings, so the crystal may be unstable against one.", "The values with spin–orbit coupling rest on a further run, with no atom moved and the spins started along c. All the others leave it out.", "The hull is built from a list of measured and predicted phases of these elements, in the same method. Most of those were relaxed by a learned potential and then loosely by DFT, which in a few left the potential's cell as it was.", "In our tests the cohesive energies of 22 transition metals missed by 0.4 eV per atom on average, and a compound carries its elements' errors in proportion.", "The states at the Fermi level are averaged over about 0.1 eV.", "A label such as Ti1 counts that element's sites, in the structure's order.", "Our list of phases has no other structure of this formula, so none was compared.", "r²SCAN can give a metal moments that are too large, or that the real one lacks, and can choose the wrong order."], "caution": "Some of these results are doubtful; see the notes after them.", "structure": {"cell": {"a": 2.845, "b": 12.868, "c": 7.406}, "sites": [["Ti", "2a", 0, 0, 0], ["Ti", "4d", 0, 0.1908, 0.4517], ["Pd", "2a", 0, 0, 0.6308], ["Pt", "4e", 0.5, 0.1636, 0.1385], ["Zn", "4e", 0.5, 0.1475, 0.7814], ["Al", "2b", 0.5, 0, 0.3453]], "relaxed_in": "r²SCAN", "before_relaxation": {"source": "a calculated one from the Open Quantum Materials Database", "space_group": "Amm2", "cell": {"a": 2.825, "b": 12.996, "c": 7.482}, "sites": [["Ti", "2a", 0, 0, 0], ["Ti", "4d", 0, 0.1901, 0.4529], ["Pd", "2a", 0, 0, 0.6304], ["Pt", "4e", 0.5, 0.1632, 0.1398], ["Zn", "4e", 0.5, 0.1482, 0.7828], ["Al", "2b", 0.5, 0, 0.3442]]}}, "values": {"formation_energy_eV_per_atom": -0.767, "energy_above_hull_meV_per_atom": 1, "cohesive_energy_eV_per_atom": 4.77, "band_gap_eV": 0.0, "states_at_fermi_level_per_eV_per_atom": 0.34, "unenhanced_sommerfeld_coefficient_mJ_per_K2_per_mol_of_atoms": 0.8, "density_g_per_cm3": 9.77, "volume_Å3_per_atom": 15.06, "magnetic_order": "ferrimagnetic", "kind_of_order_is_decided_in_this_method": false, "net_moment_μB_per_formula_unit": 0.49, "formation_energy_with_spin_orbit_eV_per_atom": -0.765, "band_gap_with_spin_orbit_eV": 0.0, "states_at_fermi_level_with_spin_orbit_per_eV_per_atom": 0.35, "dimensions_of_bonding": 3, "is_polar": true, "nearest_neighbours_Å": {"Pd–Al": 2.55, "Pt–Al": 2.6, "Pd–Zn": 2.62, "Ti–Pd": 2.73, "Ti–Pt": 2.73}, "neighbours": {"Ti1": "1 Pd at 2.73 Å, 4 Pt at 2.74 Å, 2 Ti at 2.84 Å, 4 Zn at 2.87 Å and 2 Al at 2.93 Å", "Ti2": "4 Pt (2 at 2.73 and 2 at 2.74 Å), 1 Pd at 2.79 Å, 4 Zn (2 at 2.82 and 2 at 2.88 Å), 2 Ti at 2.84 Å and 2 Al at 2.95 Å", "Pd": "2 Al at 2.55 Å, 4 Zn at 2.62 Å, 3 Ti (1 at 2.73 and 2 at 2.79 Å) and 2 Pd at 2.84 Å", "Pt": "1 Al at 2.60 Å, 2 Zn at 2.65 Å, 6 Ti (2 at 2.73 and 4 at 2.74 Å) and 2 Pt at 2.84 Å", "Zn": "2 Pd at 2.62 Å, 2 Pt at 2.65 Å, 6 Ti (2 at 2.82, 2 at 2.87 and 2 at 2.88 Å) and 2 Zn at 2.84 Å [anticuboctahedron]", "Al": "2 Pd at 2.55 Å, 2 Pt at 2.60 Å, 2 Al at 2.84 Å and 6 Ti (2 at 2.93 and 4 at 2.95 Å) [anticuboctahedron]"}, "shortest_distances_of_other_pairs_Å": {"Zn–Al": 3.75}, "lowest_mixture_of_other_formulas": [{"formula": "TiPtZn", "space_group": "Cmcm", "share_of_atoms": 0.533, "formation_energy_eV_per_atom": -0.786, "structure_is_by_analogy": true}, {"formula": "PdAl", "space_group": "P2_13", "share_of_atoms": 0.222, "formation_energy_eV_per_atom": -0.926, "structure_is_from": "the Materials Project"}, {"formula": "Ti3Pt", "space_group": "Pm-3n", "share_of_atoms": 0.178, "formation_energy_eV_per_atom": -0.694, "structure_is_from": "the Materials Project"}, {"formula": "TiZn2", "space_group": "P6_3/mmc", "share_of_atoms": 0.067, "formation_energy_eV_per_atom": -0.29, "structure_is_from": "the Materials Project"}], "energy_above_that_mixture_meV_per_atom": 1}, "notes_on_the_results": {"notes": ["The formation energy is relative to ω-Ti (lower in r²SCAN than its usual form), fcc Pd (ferromagnetic in r²SCAN, unlike the real metal; the moments lower that metal by about 10 meV per Pd atom), fcc Pt, hcp Zn and fcc Al.", "The magnetic order is undecided, since the lowest states are too close to rank with confidence."]}, "run_times": {"relaxation_and_ground_state": ["The learned potential PET-MAD, first guess at the structure, which DFT may not use (9 atoms): 12 s on 4 vCPUs (AMD EPYC).", "r²SCAN single point, 6 runs (9 atoms): from 14 s (240 k-points, light settings) to 35 s (240 k-points, spin-polarised, light settings) on 4 vCPUs (AMD EPYC), summing to 2.4 min.", "r²SCAN single point, 8 runs (spin-polarised): from 16 s (18 atoms, 120 k-points, light settings) to 87 s (36 atoms, 180 k-points) on 16 vCPUs (AMD EPYC), summing to 4.6 min.", "r²SCAN relaxation, 3 runs (spin-polarised): from 25 s (9 atoms, 270 k-points, 4 steps) to 1.9 min (36 atoms, 90 k-points, 5 steps) on 16 vCPUs (AMD EPYC), summing to 3.1 min.", "r²SCAN single point, 4 runs (18 atoms, 120 k-points, spin-polarised, light settings): 33 to 43 s each on 16 vCPUs (AMD EPYC), summing to 2.6 min.", "r²SCAN single point with band energies (9 atoms, 720 k-points, bands at 286 k-points, spin-polarised): 56 s on 16 vCPUs (Intel Xeon).", "r²SCAN single point with density of states (9 atoms, 150 k-points, 1,200-point k-mesh for the density of states, spin-polarised): 23 s on 16 vCPUs (AMD EPYC).", "r²SCAN+SOC single point with density of states (9 atoms, 150 k-points, 1,200-point k-mesh for the density of states): 65 s on 16 vCPUs (AMD EPYC).", "Together these used 3.5 vCPU-hours."]}}